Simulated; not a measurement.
{"title": "The resistivity that dilute C adds to Ti5Si3", "method": "Plane-wave PAW DFT in our DFT code, at 570 eV with a Fermi–Dirac smearing of 0.1 eV. In a small cell of 96 sites, r²SCAN relaxed each defect from one or more shaken starts with no symmetry, and the lowest end was searched for lower electronic and magnetic states in each functional but LAK, which is run without spin, and only where r²SCAN finds no moment. A moment that gains under 0.01 eV is dropped. That form, and up to two within 0.2 eV of it, were then relaxed with their symmetry held in a large cell of 192 sites at the crystal's own lattice, which chose between them. The resistivity is that of a lone defect in the infinite metal, to all orders in the large cell's self-consistent potential (on 3×3×3 k-points), and is averaged over its equivalent sites and orientations. One at.% is one defect for each 100 of the crystal's atoms. At the Ti site 4d and the Si site, a separate search in that small cell began with the guest in holes beside the empty site, or in the place of an unlike neighbour that had moved onto it. A few of its lowest new ends were further starts, and were ranked in the large cell too. One is taken if it's lower by about 0.02 eV or more. At the Si site, that search had one more start, which was modelled on the lowest form of a wider search of ours, in which learned potentials proposed forms and VASP relaxed them. At the Ti site 4d and the Si site, a lower form of another sort, with the guest well off that site or a host atom off its own, is given separately, as a pair. Its gain is from the final runs, while the energies of the next lowest ends are the relaxations', so the two can differ. PBEsol, RPBE and LAK take the same structure, scaled to their own volume of the crystal. It's the cold, dilute limit, with no phonons, clusters or Kondo effect, and with no spin–orbit coupling unless that is named.", "our tests": "In our r²SCAN tests on about ten symmetric defects in six good metals, a denser mesh or a smearing of 0.04 eV changed the resistivity by at most 2%, and a cell of half the size by at most 4% (or 5% for one very weak scatterer). On 28 impurities' places, about twice as many fresh starts of the same kinds found nothing lower by more than about 0.01 eV, but other kinds of start often did. The functionals' spread is no bound on the error. Every guest between the sites also had a separate search, which began with it in a host atom's place. That found a lower form for about one in twelve, all in compounds, and their records give that form or tell of it. About half of all the guests between the sites also had a wider search in VASP, which led to a form lower than ours for about 4% of them, so some of the rest probably have one too. Where H, B, C, N, O, F, P, S, Cl or Ar stands for a host atom, it was also searched from farther off that site. That found a lower form or pair at about one site in five, as their records say. Other guests had that search only in a few roomy hosts. About 600 of the searched sites also had a wider search in VASP, which led to a still lower form or pair at about 4% of them, so some of the rest probably have one too.", "lab check": "This method passed its lab check on elemental metals. The main method differed from the measured residual resistivities of 67 solutes and vacancies, in 12 elemental metals, by 30% on average, where our limit for passing is 35%. The 6 vacancies were off by a factor of 1.6 on average (5 too high), and the 12 solutes in cobalt by a factor of 1.6 on average (11 too low). The worst was a magnetic solute, too low by a factor of 4.9 in r²SCAN, but within a quarter in three other functionals. The main method differed from 6 less certain values, among them Ru's only two, by a factor of 2.3 on average. We found no measurement for Rh, Ir or a compound.", "host": {"formula": "Ti5Si3", "structure": "Mn5Si3 type", "space group": "P6_3/mcm (193)", "a, b and c in r²SCAN, Å": [7.444, 7.444, 5.115]}, "defects": [{"defect": "C between the sites", "the added resistivity in the dilute limit, in µΩ·cm per at.%, as a mean over directions": {"r²SCAN": 24.7, "PBEsol": 23.6, "RPBE": 24.6, "LAK": 25.7}, "the methods' range, as % of their mean": 9, "that resistivity along each axis, in r²SCAN": {"a": 31.9, "c": 10.3}, "that resistivity from the small cell, in r²SCAN": {"relaxed": 27.2}, "the relaxed defect, in r²SCAN": {"nearest atoms' distances from it, Å (and those of their sites in the perfect crystal)": ["6 Ti at 2.17 (2.26)"], "largest move of a host atom, Å": 0.09, "swelling of the crystal at a fixed number of sites, Å³, from the stress": -0.1}, "search": {"starts": 7, "of which ended in this form": 4, "next lowest ends, in r²SCAN": [{"eV higher, in the small cell": 3.25, "nearest atoms": {"Si": 2, "Ti": 4}, "shortest distance, Å": 1.84}, {"eV higher, in the small cell": 4.34, "nearest atoms": {"Si": 2, "Ti": 3}, "shortest distance, Å": 1.91}]}, "doubts": ["Some of these results are doubtful; see the notes after them."], "notes_on_the_results": {"doubts": ["Defects add very much in this crystal, as they do in semimetals. The value is only the slope at vanishing concentration, with the pure, cold crystal's Fermi level. A whole at.% would shift and blur the bands, and may add far less, as it may at room temperature."]}}, {"defect": "C beside a vacancy on the Ti site 4d", "the added resistivity in the dilute limit, in µΩ·cm per at.%, as a mean over directions": {"r²SCAN": 122.0, "PBEsol": 116.0, "RPBE": 122.0, "LAK": 125.0}, "the methods' range, as % of their mean": 7, "that resistivity along each axis, in r²SCAN": {"a": 143.0, "c": 79.7}, "that resistivity from the small cell, in r²SCAN": {"relaxed": 125.0, "with the host's atoms left on their sites": 111.0}, "the relaxed defect, in r²SCAN": {"nearest atoms' distances from it, Å (and those of their sites in the perfect crystal)": ["2 Si at 1.84 (1.57)", "2 Ti at 2.12 (2.30)"], "largest move of a host atom, Å": 0.27, "distance from the site's middle, Å": 1.71, "swelling of the crystal at a fixed number of sites, Å³, from the stress": -1.7}, "search": {"starts": 8, "of which ended in this form": 2, "next lowest ends, in r²SCAN": [{"eV higher, in the large cell": 0.05, "nearest atoms": {"Si": 2, "Ti": 2}, "shortest distance, Å": 1.96}, {"eV higher, in the small cell": 1.56, "nearest atoms": {"Si": 3, "Ti": 3}, "shortest distance, Å": 1.97}]}, "doubts": ["Some of these results are doubtful; see the notes after them."], "notes_on_the_results": {"doubts": ["Defects add very much in this crystal, as they do in semimetals. The value is only the slope at vanishing concentration, with the pure, cold crystal's Fermi level. A whole at.% would shift and blur the bands, and may add far less, as it may at room temperature.", "In r²SCAN it's only metastable, since the same atoms are 0.67 eV lower as a pair: C on one of Si's sites, near Si on the Ti site 4d."]}}, {"defect": "C beside a vacancy on the Ti site 6g", "the added resistivity in the dilute limit, in µΩ·cm per at.%, as a mean over directions": {"r²SCAN": 101.0, "PBEsol": 97.5, "RPBE": 101.0, "LAK": 104.0}, "the methods' range, as % of their mean": 6, "that resistivity along each axis, in r²SCAN": {"a": 128.0, "c": 47.1}, "that resistivity from the small cell, in r²SCAN": {"relaxed": 102.0, "with the host's atoms left on their sites": 107.0}, "the relaxed defect, in r²SCAN": {"nearest atoms' distances from it, Å (and those of their sites in the perfect crystal)": ["2 Ti at 2.11 (2.26)", "1 Ti at 2.14 (2.15)", "2 Ti at 2.14 (2.26)"], "largest move of a host atom, Å": 0.15, "distance from the site's middle, Å": 2.37, "swelling of the crystal at a fixed number of sites, Å³, from the stress": 0.3}, "search": {"starts": 11, "of which ended in this form": 1, "next lowest ends, in r²SCAN": [{"eV higher, in the small cell": 1.99, "nearest atoms": {"Si": 1, "Ti": 5}, "shortest distance, Å": 1.94}, {"eV higher, in the small cell": 2.62, "nearest atoms": {"Si": 1, "Ti": 2}, "shortest distance, Å": 1.79}, {"eV higher, in the small cell": 2.98, "nearest atoms": {"Si": 2, "Ti": 2}, "shortest distance, Å": 1.92}]}, "doubts": ["Some of these results are doubtful; see the notes after them."], "notes_on_the_results": {"doubts": ["Defects add very much in this crystal, as they do in semimetals. The value is only the slope at vanishing concentration, with the pure, cold crystal's Fermi level. A whole at.% would shift and blur the bands, and may add far less, as it may at room temperature.", "In r²SCAN it lies 0.7 eV above two separate defects, C between the sites and a vacancy on the Ti site 6g, so it's probably only metastable against parting into those."]}}, {"defect": "C on the Si site", "the added resistivity in the dilute limit, in µΩ·cm per at.%, as a mean over directions": {"r²SCAN": 18.7, "PBEsol": 18.0, "RPBE": 18.3, "LAK": 19.1}, "the methods' range, as % of their mean": 6, "that resistivity along each axis, in r²SCAN": {"a": 22.1, "c": 11.8}, "that resistivity from the small cell, in r²SCAN": {"relaxed": 17.2, "with the host's atoms left on their sites": 5.9}, "the relaxed defect, in r²SCAN": {"nearest atoms' distances from it, Å (and those of their sites in the perfect crystal)": ["2 Ti at 2.26 (2.38)", "4 Ti at 2.56 (2.71)", "2 Ti at 2.57 (2.69)", "1 Ti at 2.75 (2.90)"], "largest move of a host atom, Å": 0.15, "distance from the site's middle, Å": 0.23, "swelling of the crystal at a fixed number of sites, Å³, from the stress": -11.2}, "search": {"starts": 7, "of which ended in this form": 7}, "doubts": ["Some of these results are doubtful; see the notes after them."], "notes_on_the_results": {"doubts": ["Defects add very much in this crystal, as they do in semimetals. The value is only the slope at vanishing concentration, with the pure, cold crystal's Fermi level. A whole at.% would shift and blur the bands, and may add far less, as it may at room temperature.", "In r²SCAN it's only metastable, since the same atoms are 0.17 eV lower as a pair: C in a hole 3.1 Å from a vacancy on the Si site."]}}], "lower pairs": [{"defect": "C on one of Si's sites, near Si on the Ti site 4d", "the added resistivity in the dilute limit, in µΩ·cm per at.%, as a mean over directions": {"r²SCAN": 110.0, "PBEsol": 107.0, "RPBE": 113.0, "LAK": 113.0}, "the methods' range, as % of their mean": 5, "its energy less that of C beside a vacancy on the Ti site 4d, which has the same atoms, eV": {"r²SCAN": -0.67, "PBEsol": -0.98, "RPBE": -0.59}, "that resistivity along each axis, in r²SCAN": {"a": 128.0, "c": 74.6}, "that resistivity from the small cell, in r²SCAN": {"relaxed": 110.0}, "the relaxed defect, in r²SCAN": {"nearest atoms' distances from it, Å (and those of their sites in the perfect crystal)": ["1 Ti at 2.13 (2.19)", "1 Ti at 2.33 (2.48)", "1 Ti at 2.38 (2.50)", "1 Ti at 2.38 (2.53)", "1 Ti at 2.53 (2.65)", "1 Ti at 2.58 (2.82)", "1 Ti at 2.63 (2.84)"], "largest move of a host atom, Å": 2.75, "distance from the site's middle, Å": 2.98, "its distance from the nearest site, which is Si's, Å": 0.41, "host atoms that moved over 1 Å": ["Si by 2.75 Å, to 0.13 Å from the nearest site, which is Ti's"], "swelling of the crystal at a fixed number of sites, Å³, from the stress": -13.4}, "search": {"starts": 9, "of which ended in this form": 1, "next lowest ends, in r²SCAN": [{"eV higher, in the large cell": 0.68, "nearest atoms": {"Si": 2, "Ti": 2}, "shortest distance, Å": 1.84}]}, "doubts": ["Some of these results are doubtful; see the notes after them."], "notes_on_the_results": {"doubts": ["Defects add very much in this crystal, as they do in semimetals. The value is only the slope at vanishing concentration, with the pure, cold crystal's Fermi level. A whole at.% would shift and blur the bands, and may add far less, as it may at room temperature.", "In r²SCAN it lies 2.7 eV above two separate defects, C between the sites and a vacancy on the Ti site 4d, so it's probably only metastable against parting into those."]}}, {"defect": "C in a hole 3.1 Å from a vacancy on the Si site", "the added resistivity in the dilute limit, in µΩ·cm per at.%, as a mean over directions": {"r²SCAN": 65.8, "PBEsol": 64.7, "RPBE": 67.5, "LAK": 67.9}, "the methods' range, as % of their mean": 5, "its energy less that of C on the Si site, which has the same atoms, eV": {"r²SCAN": -0.17, "PBEsol": -0.11, "RPBE": -0.25}, "that resistivity along each axis, in r²SCAN": {"a": 85.7, "c": 26.1}, "that resistivity from the small cell, in r²SCAN": {"relaxed": 67.8, "with the host's atoms left on their sites": 63.8}, "the relaxed defect, in r²SCAN": {"nearest atoms' distances from it, Å (and those of their sites in the perfect crystal)": ["2 Ti at 2.13 (2.22)", "1 Ti at 2.16 (2.21)", "2 Ti at 2.21 (2.30)", "1 Ti at 2.22 (2.31)"], "largest move of a host atom, Å": 0.09, "distance from the site's middle, Å": 3.11, "swelling of the crystal at a fixed number of sites, Å³, from the stress": -4.7}, "search": {"starts": 8, "of which ended in this form": 1, "next lowest ends, in r²SCAN": [{"eV higher, in the large cell": 0.21, "nearest atoms": {"Ti": 9}, "shortest distance, Å": 2.26}]}, "doubts": ["Some of these results are doubtful; see the notes after them."], "notes_on_the_results": {"doubts": ["Defects add very much in this crystal, as they do in semimetals. The value is only the slope at vanishing concentration, with the pure, cold crystal's Fermi level. A whole at.% would shift and blur the bands, and may add far less, as it may at room temperature."]}}], "where it sits": {"about": "Each place's energy over the lowest one's, in eV, with any host atom that it replaces returned to the crystal. Vibrations are left out, and this doesn't say how much dissolves. Those of the lower pairs that have a displaced host atom are left out of all this, and can be the lowest near a bound. The energies depend on the host's chemical potentials, and are given at the two outer bounds, where one of its own point defects costs nothing. A compound that forms a second phase first can stop an eV or more short of either. A functional is left out if those defects lack it, or if in it they would form by themselves. A place that is lowest at both bounds is lowest at any composition, and otherwise these don't settle it. The host's own defects that set the bounds are from separate runs, with a smearing of 0.03 eV.", "at the bound that is rich in Ti": {"between the sites": {"r²SCAN": 0.0, "PBEsol": 0.0, "RPBE": 0.0}, "beside a vacancy on the Ti site 4d": {"r²SCAN": 6.71, "PBEsol": 6.74, "RPBE": 6.2}, "beside a vacancy on the Ti site 6g": {"r²SCAN": 4.8, "PBEsol": 4.92, "RPBE": 4.46}, "on the Si site": {"r²SCAN": 1.09, "PBEsol": 1.12, "RPBE": 1.07}, "in a hole 3.1 Å from a vacancy on the Si site": {"r²SCAN": 0.92, "PBEsol": 1.01, "RPBE": 0.82}}, "at the bound that is rich in Si": {"between the sites": {"r²SCAN": 0.0, "PBEsol": 0.0, "RPBE": 0.0}, "beside a vacancy on the Ti site 4d": {"r²SCAN": 5.14, "PBEsol": 5.32, "RPBE": 4.77}, "beside a vacancy on the Ti site 6g": {"r²SCAN": 3.23, "PBEsol": 3.5, "RPBE": 3.03}, "on the Si site": {"r²SCAN": 3.71, "PBEsol": 3.49, "RPBE": 3.46}, "in a hole 3.1 Å from a vacancy on the Si site": {"r²SCAN": 3.54, "PBEsol": 3.39, "RPBE": 3.2}}, "halfway between those": {"between the sites": {"r²SCAN": 0.0, "PBEsol": 0.0, "RPBE": 0.0}, "beside a vacancy on the Ti site 4d": {"r²SCAN": 5.93, "PBEsol": 6.03, "RPBE": 5.48}, "beside a vacancy on the Ti site 6g": {"r²SCAN": 4.01, "PBEsol": 4.21, "RPBE": 3.75}, "on the Si site": {"r²SCAN": 2.4, "PBEsol": 2.31, "RPBE": 2.27}, "in a hole 3.1 Å from a vacancy on the Si site": {"r²SCAN": 2.23, "PBEsol": 2.2, "RPBE": 2.01}}}, "series": ["The resistivity of C between the sites in conductors for wiring (those whose own defects typically add over 60 µΩ·cm per at.%)", "The resistivity of foreign atoms between the sites of Ti5Si3", "The resistivity of C in place of an atom in conductors for wiring (those whose own defects typically add over 60 µΩ·cm per at.%)", "The resistivity of foreign atoms on the Ti site 4d of Ti5Si3", "The resistivity of foreign atoms on the Ti site 6g of Ti5Si3", "The resistivity of foreign atoms on the Si site of Ti5Si3", "The resistivity of C paired with a vacancy or a displaced atom in conductors for wiring (those whose own defects typically add over 60 µΩ·cm per at.%)"], "structures, in r²SCAN": {"crystal": {"primitive vectors, Å": [[0.0, 0.0, 5.1154], [7.4436, 0.0, 0.0], [-3.7218, 6.4464, 0.0]], "atoms, Å": ["Ti 0 4.2976 2.5577", "Ti 3.7218 2.1488 0", "Ti 3.7218 2.1488 2.5577", "Ti 0 4.2976 0", "Ti 1.8619 0 3.8366", "Ti 0.9309 1.6124 1.2788", "Ti -2.7909 4.8339 1.2788", "Ti -0.9309 1.6124 3.8366", "Ti 2.7909 4.8339 3.8366", "Ti 5.5818 0 1.2788", "Si 4.5266 0 3.8366", "Si 2.2633 3.9202 1.2788", "Si -1.4585 2.5262 1.2788", "Si -2.2633 3.9202 3.8366", "Si 1.4585 2.5262 3.8366", "Si 2.917 0 1.2788"], "supercell, in primitive vectors": [[0, 2, 0], [0, 0, 2], [3, 0, 0]]}, "C between the sites": {"place in the crystal, Å": [0.0, 0.0, 0.0], "nearest atoms, from there": ["C 0 0 0", "Ti 0.892 1.546 1.238", "Ti 0.892 -1.546 1.238", "Ti -1.785 0 1.238", "Ti 1.785 0 -1.238", "Ti -0.892 1.546 -1.238", "Ti -0.892 -1.546 -1.238", "Si -1.482 2.567 1.304", "Si 2.964 0 1.304", "Si -1.482 -2.567 1.304", "Si 1.482 2.567 -1.304", "Si 1.482 -2.567 -1.304", "Si -2.964 0 -1.304", "Ti 1.86 0 3.845", "Ti -0.93 1.611 3.845", "Ti -0.93 -1.611 3.845", "Ti 0.93 1.611 -3.845", "Ti 0.93 -1.611 -3.845", "Ti -1.86 0 -3.845", "Ti 3.709 2.141 0", "Ti 0 4.283 0", "Ti 3.709 -2.141 0", "Ti -3.709 2.141 0", "Ti 0 -4.283 0", "Ti -3.709 -2.141 0"]}, "C beside a vacancy on the Ti site 4d": {"place in the crystal, Å": [0.0, 4.298, 2.558], "nearest atoms, from there": ["C -1.477 -0.853 0", "Ti 0.005 -0.007 -2.358", "Ti -0.004 0.008 2.358", "Si 2.257 -0.404 -1.227", "Si 0.779 2.156 1.227", "Si 1.5 -1.763 1.248", "Si -0.777 2.181 -1.248", "Si -1.474 -1.956 -1.478", "Si -2.431 -0.298 1.478", "Ti -2.714 0.449 -1.128", "Ti -0.968 -2.575 1.128", "Ti 2.802 0.56 1.278", "Ti 1.886 2.146 -1.278", "Ti 0.973 -2.748 -1.315", "Ti -1.893 2.216 1.315", "Ti -3.629 -2.095 0", "Ti 3.734 -2.153 -0.006", "Ti 0.003 4.31 0.006", "Si -1.459 -1.745 3.735", "Si -2.241 -0.391 -3.735", "Si 2.233 -0.376 3.793", "Si 0.791 2.122 -3.793", "Si -0.792 2.142 3.825", "Si 1.459 -1.757 -3.825"]}, "C beside a vacancy on the Ti site 6g": {"place in the crystal, Å": [1.862, 0.0, 3.837], "nearest atoms, from there": ["C -1.953 0 1.347", "Si -0.363 2.49 -0.018", "Si -0.363 -2.49 -0.018", "Si 2.743 0 0.01", "Si 1.072 0 -2.692", "Si 1.106 0 2.689", "Ti -0.99 1.493 2.486", "Ti -0.99 -1.493 2.486", "Ti 1.852 2.083 -1.296", "Ti 1.852 -2.083 -1.296", "Ti 1.859 2.1 1.294", "Ti 1.859 -2.1 1.294", "Ti -2.747 1.502 0.049", "Ti -2.747 -1.502 0.049", "Ti -0.941 1.589 -2.609", "Ti -0.941 -1.589 -2.609", "Ti 3.726 0 -2.538", "Ti -3.713 0 2.569", "Ti 3.737 0 2.54", "Ti -3.725 0 -2.575", "Si 0.396 3.894 2.56", "Si 0.396 -3.894 2.56", "Si 0.407 3.906 -2.551", "Si 0.407 -3.906 -2.551"]}, "C on the Si site": {"place in the crystal, Å": [4.527, 0.0, 3.837], "nearest atoms, from there": ["C 0.234 0 0", "Ti 1.899 -1.521 0", "Ti 1.899 1.521 0", "Ti -0.765 2.004 -1.247", "Ti -0.765 -2.004 -1.247", "Ti -0.765 2.004 1.247", "Ti -0.765 -2.004 1.247", "Ti -2.516 0 0", "Ti 0.994 0 -2.45", "Ti 0.994 0 2.45", "Si -1.65 0 -2.666", "Si -1.65 0 2.666", "Si 1.458 -2.516 -2.538", "Si 1.458 2.516 -2.538", "Si 1.458 -2.516 2.538", "Si 1.458 2.516 2.538", "Si 0.651 -3.877 0", "Si 0.651 3.877 0", "Si -3.042 2.503 0", "Si -3.042 -2.503 0", "Ti -0.799 2.16 -3.825", "Ti -0.799 -2.16 -3.825", "Ti -0.799 2.16 3.825", "Ti -0.799 -2.16 3.825"]}, "C on one of Si's sites, near Si on the Ti site 4d": {"place of the site that lost its atom, Å": [0.0, 4.298, 2.558], "nearest atoms, from there": ["Si -0.122 0.018 0.035", "Ti 0.167 -0.023 -2.417", "Ti -0.018 0.007 2.495", "Si 0.808 2.153 1.266", "Si -0.771 2.153 -1.304", "Si -1.447 -1.778 -1.304", "Si -2.295 -0.399 1.309", "Si 1.451 -1.808 1.379", "Ti 1.058 -2.426 -1.239", "Ti 2.715 0.43 1.068", "C 2.602 -0.213 -1.431", "Ti 1.915 2.009 -1.288", "Ti -2.788 0.536 -1.254", "Ti -1.863 2.149 1.27", "Ti -0.947 -2.715 1.282", "Ti 3.641 -2.048 -0.034", "Ti -0.005 4.258 -0.002", "Ti -3.684 -2.14 0", "Si -2.212 -0.381 -3.764", "Si 2.249 -0.385 3.767", "Si 0.82 2.129 -3.803", "Si -1.462 -1.766 3.829", "Si -0.802 2.139 3.834", "Si 1.442 -1.796 -3.927", "Ti 2.773 0.471 -3.7", "Ti 1.858 2.137 3.807", "Ti -1.84 2.147 -3.811", "Ti 4.6 0.509 -1.294", "Ti 3.652 -2.048 -2.533"]}, "C in a hole 3.1 Å from a vacancy on the Si site": {"place of the site that lost its atom, Å": [4.527, 0.0, 3.837], "nearest atoms, from there": ["Ti -0.787 2.061 1.27", "Ti -0.787 -2.061 1.27", "Ti 2.038 -1.544 -0.039", "Ti 2.038 1.544 -0.039", "Ti -0.794 2.082 -1.28", "Ti -0.794 -2.082 -1.28", "Ti -2.704 0 0.001", "Ti 1.141 0 -2.589", "Ti 1.069 0 2.648", "Si -1.606 0 -2.576", "Si -1.625 0 2.58", "C 2.845 0 -1.261", "Si 1.467 -2.507 2.519", "Si 1.467 2.507 2.519", "Si 1.432 -2.557 -2.558", "Si 1.432 2.557 -2.558", "Si 0.656 -3.866 -0.003", "Si 0.656 3.866 -0.003", "Si -3.05 2.52 0.003", "Si -3.05 -2.52 0.003", "Ti -0.792 2.151 3.826", "Ti -0.792 -2.151 3.826", "Ti -0.812 2.153 -3.836", "Ti -0.812 -2.153 -3.836", "Ti 4.69 0 -0.031", "Ti 3.807 1.55 -2.511", "Ti 3.807 -1.55 -2.511", "Si 4.394 2.569 0.027", "Si 4.394 -2.569 0.027", "Si 5.866 0 -2.569"]}}, "run_times": ["r²SCAN relaxation of the perfect crystal in our DFT code (16 atoms): 30 s on 8 vCPUs (AMD EPYC).", "r²SCAN relaxations from several starts, without symmetry, in our DFT code, 6 runs (96 to 97 atoms): 1,032 to 9,301 s each on 16 vCPUs (AMD EPYC, AMD EPYC 9755, AMD EPYC 9R45, Intel Xeon).", "r²SCAN search for lower electronic states in our DFT code, 5 runs (96 to 97 atoms): 4,266 to 10,120 s each on 16 vCPUs (AMD EPYC, AMD EPYC 9755, Intel Xeon).", "PBEsol stresses of the perfect crystal, for its volume, in our DFT code (16 atoms): 74 s on 8 vCPUs (AMD EPYC).", "PBEsol search for lower electronic states in our DFT code, 5 runs (96 to 97 atoms): 440 to 2,028 s each on 16 vCPUs (AMD EPYC 9755, Intel Xeon, Intel Xeon 6975P-C).", "RPBE stresses of the perfect crystal, for its volume, in our DFT code (16 atoms): 69 s on 8 vCPUs (AMD EPYC).", "RPBE search for lower electronic states in our DFT code, 5 runs (96 to 97 atoms): 268 to 1,200 s each on 16 vCPUs (AMD EPYC, Intel Xeon, Intel Xeon 6975P-C).", "r²SCAN relaxation in our DFT code, 6 runs (192 to 193 atoms): 201 to 1,453 s each on 16 vCPUs (AMD EPYC 9755, Intel Xeon, Intel Xeon 6975P-C).", "r²SCAN residual resistivity in our DFT code, 16 runs (96 to 193 atoms): 300 to 1,174 s each on 16 vCPUs (AMD EPYC, AMD EPYC 9755, AMD EPYC 9R45, Intel Xeon, Intel Xeon 6975P-C).", "PBEsol residual resistivity in our DFT code, 6 runs (192 to 193 atoms): 366 to 788 s each on 16 vCPUs (AMD EPYC, AMD EPYC 9755, Intel Xeon 6975P-C).", "RPBE residual resistivity in our DFT code, 6 runs (192 to 193 atoms): 450 to 1,493 s each on 16 vCPUs (AMD EPYC, AMD EPYC 9755, Intel Xeon, Intel Xeon 6975P-C).", "LAK stresses of the perfect crystal, for its volume, in our DFT code (16 atoms): 56 s on 8 vCPUs (AMD EPYC).", "LAK residual resistivity in our DFT code, 5 runs (192 to 193 atoms): 411 to 1,717 s each on 16 vCPUs (AMD EPYC 9755, Intel Xeon, Intel Xeon 6975P-C).", "r²SCAN single point on the perfect supercell in our DFT code, 2 runs (96 to 192 atoms): 39 to 45 s each on 16 vCPUs (AMD EPYC).", "PBEsol single point on the perfect supercell in our DFT code (192 atoms): 77 s on 16 vCPUs (Intel Xeon).", "RPBE single point on the perfect supercell in our DFT code (192 atoms): 50 s on 16 vCPUs (AMD EPYC).", "r²SCAN stresses of the perfect crystal, for its volume, in our DFT code (16 atoms): 64 s on 8 vCPUs (AMD EPYC).", "r²SCAN relaxation in our DFT code, in which at least one calculation stopped for want of memory: 540 s on 16 vCPUs (Intel Xeon).", "r²SCAN relaxation in our DFT code (192 atoms): 29 s on one H100.", "r²SCAN search for lower electronic states in our DFT code, in which at least one calculation stopped for want of memory: 595 s on 16 vCPUs (Intel Xeon).", "r²SCAN search for lower electronic states in our DFT code (96 atoms): 60 s on one H100.", "PBEsol search for lower electronic states in our DFT code, in which at least one calculation stopped for want of memory: 428 s on 16 vCPUs (Intel Xeon).", "PBEsol search for lower electronic states in our DFT code (96 atoms): 34 s on one H100.", "RPBE search for lower electronic states in our DFT code, in which at least one calculation stopped for want of memory: 418 s on 16 vCPUs (Intel Xeon).", "RPBE search for lower electronic states in our DFT code (96 atoms): 31 s on one H100.", "LAK residual resistivity in our DFT code, in which at least one calculation stopped for want of memory: 459 s on 16 vCPUs (Intel Xeon 6975P-C).", "LAK residual resistivity in our DFT code (192 atoms): 33 s on one H100."]}